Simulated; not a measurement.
{"material": "amorphous Hf₅₄Zr₃₃Al₁₃ oxide", "nominal_atomic_percent": {"Al": 4.43, "Hf": 18.4, "O": 65.93, "Zr": 11.24}, "how_its_cells_were_made": "The learned potential PET-MAD-S 1.6 cooled 6 melts of about 98 atoms (starting temperature 4200 to 4500 K) at 93 to 99 K/ps, with its pressure corrected to DFT's, to 45% of their starting temperature, and then to 300 K in a few ps. VASP, in r²SCAN+rVV10 without spin, then relaxed each glass's atoms and volume at 0 K. Springs kept the hot anions from pairing. So fast a quench leaves more disorder than a real glass has, and the composition may really crystallise or unmix.", "cells": 6, "density": {"method": "The volume that VASP's r²SCAN+rVV10 gave after the learned potential's quench.", "known_error": "It was 4% from the measured density (root mean square) in 45 oxide glasses and dense films.", "g_per_cm3": 7.55}, "thermal_conductivity": {"method": "Calculated by the harmonic theory of Allen and Feldman, in r²SCAN+rVV10 without spin, by our plane-wave PAW DFT code. That relaxed each cell's atoms again at its volume, to 0.003 eV/Å, and found its force constants by perturbation theory, at 500 eV and Γ. They were interpolated to 4×4×4 wavevectors, with the long-ranged forces of the Born charges. A mode's diffusivity sums its couplings to the others by the heat flux, and we gave that sum's delta function a Gaussian's standard deviation of 1.2 meV, which is four spacings of the lower half of the modes. The modes have Bose–Einstein statistics, and the structure is frozen at every temperature. Anharmonicity, the long free paths of sound waves, any electrons' heat and a film's interfaces are left out.", "known_error": "It usually reads low, and it failed its check on films. For about 55 bulk oxide glasses at room temperature, it gave a median 0.8 of the measured value, and 0.65 to 1.1 for eight in ten. About a quarter of those were measured as diffusivities, which we multiplied by our own heat capacities. For 19 oxide and nitride films the median was 0.8 too, but that range was 0.5 to 1.6, and it predicted the changes between one laboratory's films no better than assuming none. In–Zn and In–Ga–Zn oxides read 0.45 to 0.75, and no oxide of Hf or Zr could be checked. Other temperatures are nearly unchecked, and the cold values can be much lower still, as Si₃N₄'s was at 100 K.", "numerical_tests": "In tests on three to fourteen oxide cells each, other k-points, a higher cutoff or HSE06 moved the value at 300 K by under 2%. Twice the atoms moved Al₂O₃'s by 2%, and SiO₂'s by −1 ± 8%. VASP's force constants, with our own sum, agreed within 3% in two cells.", "at_300_k_w_per_m_k": 0.893, "its_standard_error_over_the_cells": 0.009, "by_cell_at_300_k_w_per_m_k": {"1": 0.901, "2": 0.914, "3": 0.857, "4": 0.897, "5": 0.913, "6": 0.876}, "thermal_diffusivity_at_300_k_mm2_per_s": 0.349, "by_temperature_w_per_m_k": {"100 K": 0.409, "150 K": 0.586, "200 K": 0.722, "250 K": 0.821, "300 K": 0.893, "400 K": 0.983, "500 K": 1.03, "600 K": 1.06}}, "minimum_thermal_conductivity": {"method": "Cahill and Pohl's formula, for comparison, with the speeds of sound from Voigt's averages of VASP's r²SCAN+rVV10 elastic constants. For those a learned potential proposed how the ions follow a strain.", "known_error": "For about 75 oxides and nitrides, the value at 300 K was a median 1.0 times the measured one, and 0.7 to 1.6 for eight in ten. Such cells' Young's moduli average about a fifth under the measured ones, so the speeds are probably a tenth low.", "longitudinal_and_transverse_speeds_km_per_s": [5.28, 2.77], "at_300_k_w_per_m_k": 1.0, "at_high_temperature_w_per_m_k": 1.1}, "thermodynamics": {"method": "Our harmonic sums over the same r²SCAN+rVV10 modes of our DFT code, at constant volume.", "known_error": "They weren't checked against measurements. They leave out anharmonicity, expansion, the glass transition and the configurational entropy.", "heat_capacity_j_per_g_k": {"100 K": 0.133, "150 K": 0.205, "200 K": 0.263, "250 K": 0.307, "300 K": 0.339, "400 K": 0.38, "500 K": 0.404, "600 K": 0.418}, "vibrational_entropy_at_300_k_j_per_k_and_mole_of_atoms": 19.0, "zero_point_energy_mev_per_atom": 70.3}, "vibrations": {"method": "Our sums over the same harmonic r²SCAN+rVV10 modes and Allen–Feldman diffusivities of our DFT code, with the cells pooled. A participation ratio is 1 where all atoms share a mode's energy equally.", "known_error": "They weren't checked against measurements. In four cells of various glasses, VASP's wavenumbers agreed within about 5 cm⁻¹ (root mean square). So small a cell describes the lowest band poorly, and overstates a localised mode's participation ratio.", "columns": ["per cent of the modes", "their mean diffusivity in mm²/s", "per cent of the conductivity at 300 K", "their mean participation ratio at Γ", "per cent of the infrared intensity at Γ, by the Born charges of every cell"], "by_wavenumber_per_cm": {"0 to 50": [1.5, 0.904, 5.1, 0.14, 0.1], "50 to 100": [6.7, 0.497, 12.7, 0.21, 0.8], "100 to 150": [9.0, 0.399, 13.3, 0.24, 1.5], "150 to 200": [8.2, 0.358, 10.7, 0.33, 3.4], "200 to 250": [7.8, 0.309, 8.5, 0.37, 6.3], "250 to 300": [7.8, 0.307, 8.0, 0.39, 11.0], "300 to 350": [7.5, 0.312, 7.4, 0.41, 13.4], "350 to 400": [7.2, 0.328, 7.0, 0.39, 15.3], "400 to 450": [7.3, 0.325, 6.5, 0.38, 12.7], "450 to 500": [7.4, 0.312, 5.9, 0.36, 9.7], "500 to 550": [6.9, 0.297, 4.8, 0.35, 7.8], "550 to 600": [5.9, 0.272, 3.4, 0.3, 5.9], "600 to 650": [4.1, 0.274, 2.1, 0.3, 4.0], "650 to 700": [3.8, 0.292, 1.9, 0.29, 2.4], "700 to 750": [3.5, 0.291, 1.6, 0.26, 2.2], "750 to 800": [3.3, 0.215, 1.0, 0.17, 1.6], "800 to 850": [1.3, 0.131, 0.2, 0.11, 1.0], "850 to 900": [0.7, 0.051, 0.0, 0.04, 0.8], "900 to 950": [0.1, 0.06, 0.0, 0.02, 0.1], "950 to 1000": [0.1, 0.018, 0.0, 0.02, 0.1]}}, "dielectric_response": {"method": "Perturbation theory in r²SCAN+rVV10 by our DFT code, on a shifted 2×2×2 mesh, with the ions' part from the harmonic modes at Γ. One soft mode can dominate that part in a cell, so these are medians over every cell.", "known_error": "These weren't themselves checked against measurements. In 356 oxide cells both constants were a median 2% above those of a method in VASP, whose static constant erred by about 25% against measured oxides. That one was 1.6 to 1.8 times too high for five of nine films with much La or Zr, and only 0.4 to 0.6 of the four highest measured constants, those of Nb₂O₅, SrTa₂O₆, LaLuO₃ and a bismuth borate.", "electronic_dielectric_constant": 4.36, "static_dielectric_constant": 20.5, "mean_born_charges_e": {"Al": 3.09, "Hf": 5.03, "O": -2.47, "Zr": 5.09}}, "run_times": ["r²SCAN+rVV10 relaxation, perturbation theory with a field and Allen–Feldman sums in our DFT code, 6 runs (97 to 102 atoms): 568 to 701 s each on 16 vCPUs (AMD EPYC, Intel Xeon)."]}